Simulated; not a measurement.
{"formula": "MgNi2Zn", "space_group": "I4/mmm", "property": "Bader charges", "method": {"name": "r²SCAN, with Bader's analysis of the density", "program": "our DFT code", "known_error": "In our tests on over 100 crystals, our DFT code's and VASP's mean charges of an element differed by 0.01 e in the median, and by about 0.3 e at most, in perchlorates, where our DFT code's match a calculation with all the electrons."}, "notes": ["A Bader charge is not an oxidation state: in a salt it's usually smaller, and in an alloy it also counts how the atoms share the space.", "Our own script averages the atoms' charges, and gives any maximum of the density on a bond between two like atoms of a non-metal or metalloid to those atoms.", "Electrons between the atoms, as in an electride, count as an atom's unless the density has a maximum there."], "structure": {"cell": {"a": 3.955, "c": 6.345}, "sites": [["Mg", "2a", 0, 0, 0], ["Ni", "4d", 0, 0.5, 0.25], ["Zn", "2b", 0, 0, 0.5]], "relaxed_in": "r²SCAN", "starting_structure": "a calculated one from the Alexandria database"}, "values": {"mean_charges_e": {"Mg": 1.58, "Ni": -0.74, "Zn": -0.09}, "mean_basin_volumes_Å3": {"Mg": 5.0, "Ni": 15.6, "Zn": 13.5}}, "ground_state": {"method": "r²SCAN", "program": "our DFT code", "energy_above_hull_meV_per_atom": 46, "magnetic_order": "none"}, "run_times": {"this_property": ["Our DFT code, r²SCAN single point with Bader charges (4 atoms, 17×17×17 k-mesh): 20 s on 4 vCPUs (AMD EPYC)."]}}